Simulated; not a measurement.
{"material": "amorphous Dy₀.₇Hf₀.₃O₁.₆₅ on monolayer MoS₂", "family": "amorphous insulators on monolayer channels", "design": {"channel": "MoS2", "host": "Dy", "guest": "Hf", "share": 0.3, "nitrogen": 0}, "what": "one cell of amorphous Dy₀.₇Hf₀.₃O₁.₆₅", "formula": "Dy26Hf11O61", "method": "Quenched from the melt with the learned potential PET-MAD, which also gave the vibrations, and relaxed with its cell in r²SCAN (our DFT code). The gap with vibrations is from one snapshot, so its difference from the gap at rest is noisy. A gap is at Γ. It passes over one filled level for every 20 anions, and up to as many empty ones that are spread over fewer than ten atoms. The optical permittivity is from r²SCAN in VASP.", "check_against_measurements": {"summary": "This method failed its check, against 20 barriers for holes by photoemission on MoS₂ and WS₂ of one or more layers. A change of insulator was 1.31 eV off (root mean square), where 0.5 was allowed and predicting no change gives 1.28. The values were 1.0 eV off, and the worst, one each of TiO₂ and ZnO, 2.5 eV. Three changes of channel on silica were 0.95 eV off, against 0.57. Six conduction edges by internal photoemission were from 0.4 eV too low to 1.4 eV too high. These figures are from before hydrogen was tethered to the anions in the melt. The channel's gap, which the barrier for electrons subtracts, is unchecked, as are the density, the permittivity and the bonds.", "properties": {}}, "known_limit": "Where our DFT code holds a lanthanide's 4f shell in the core, it uses pslibrary's PAW files with an added f projector. That projector was set by agreement with VASP, so a repeat in VASP isn't wholly independent.", "caveats": ["The learned potential treated Dy as Y. DFT has Dy with its 4f shell in the core, so the edges leave out any 4f levels.", "By our own rule, a cell is partly crystallised if its cations' strongest Bragg peak is over half a perfect crystal's. Glassy ones have 0.15 to 0.4 of it, and some lie between.", "The hybrid's gaps of these glasses can miss those of real films by about 2 eV either way. Silica's is 9.9 eV against a measured 8.9 (Afanas'ev and Stesmans, 2000)."], "quench_ps": 13.8, "partly_crystallised": true, "density_g_cm3": 8.028, "optical_permittivity_zz": 3.742, "gap_ev": {"r2scan": 4.135, "hse06": 5.116, "dielectric_dependent_pbe0": 6.009, "dielectric_dependent_pbe0_with_vibrations": 5.923}, "cations": {"Dy": {"anions_around": 6.308, "median_bond_angstrom": 2.284}, "Hf": {"anions_around": 6.091, "median_bond_angstrom": 2.082}}, "largest_force_left_ev_angstrom": 0.022, "structure_from_learned_potential": {"lattice_angstrom": [[11.431, 0.0, 0.0], [0.0, 11.431, 0.0], [0.0, 0.0, 11.431]], "sites_fractional": [["O", 0.8641, 0.2562, 0.4607], ["O", 0.7342, 0.5991, 0.1689], ["O", 0.4804, 0.9895, 0.0814], ["O", 0.0336, 0.5035, 0.3436], ["Dy", 0.9155, 0.6535, 0.2481], ["Hf", 0.7551, 0.6556, 0.9796], ["O", 0.5431, 0.8391, 0.2941], ["Dy", 0.2056, 0.6591, 0.3193], ["Dy", 0.8992, 0.621, 0.7333], ["O", 0.7888, 0.9591, 0.4938], ["O", 0.2693, 0.6815, 0.5146], ["Dy", 0.366, 0.8878, 0.1965], ["O", 0.5337, 0.3426, 0.8119], ["O", 0.7165, 0.3745, 0.038], ["O", 0.4569, 0.3015, 0.4379], ["Dy", 0.7036, 0.8756, 0.6778], ["Hf", 0.5432, 0.3556, 0.9979], ["O", 0.2198, 0.9962, 0.1276], ["Dy", 0.406, 0.0982, 0.4757], ["Hf", 0.2658, 0.4164, 0.902], ["O", 0.2933, 0.855, 0.3607], ["O", 0.5824, 0.7225, 0.0104], ["Dy", 0.7839, 0.1261, 0.866], ["O", 0.0318, 0.8879, 0.9518], ["Hf", 0.6665, 0.5905, 0.5003], ["Dy", 0.0601, 0.6896, 0.972], ["Hf", 0.1064, 0.4286, 0.1969], ["O", 0.017, 0.9225, 0.55], ["Dy", 0.1702, 0.0897, 0.2887], ["O", 0.5936, 0.0761, 0.3969], ["O", 0.5941, 0.1803, 0.9574], ["O", 0.1177, 0.3772, 0.0193], ["O", 0.0474, 0.7598, 0.3752], ["Dy", 0.527, 0.6421, 0.1905], ["Dy", 0.3727, 0.334, 0.2693], ["Dy", 0.9015, 0.9362, 0.0789], ["Hf", 0.693, 0.4082, 0.7454], ["O", 0.9813, 0.0717, 0.3187], ["Dy", 0.5868, 0.9123, 0.9416], ["O", 0.8857, 0.7445, 0.0732], ["O", 0.4042, 0.9163, 0.575], ["Hf", 0.6894, 0.927, 0.3452], ["Dy", 0.4461, 0.7616, 0.4593], ["Dy", 0.1946, 0.886, 0.5174], ["Dy", 0.3303, 0.109, 0.0234], ["O", 0.7645, 0.9619, 0.9613], ["O", 0.9073, 0.3846, 0.1812], ["O", 0.5412, 0.4471, 0.174], ["O", 0.8875, 0.0506, 0.7189], ["O", 0.2967, 0.441, 0.7274], ["O", 0.3796, 0.115, 0.2802], ["O", 0.8397, 0.6359, 0.443], ["O", 0.899, 0.164, 0.0334], ["O", 0.5312, 0.6036, 0.387], ["O", 0.6905, 0.2554, 0.2522], ["Dy", 0.0152, 0.9036, 0.7617], ["Dy", 0.4421, 0.3734, 0.6193], ["O", 0.0837, 0.6129, 0.1516], ["O", 0.2623, 0.4844, 0.2573], ["Hf", 0.4929, 0.1606, 0.8002], ["O", 0.2001, 0.9211, 0.7119], ["O", 0.7644, 0.7506, 0.8375], ["O", 0.8215, 0.3155, 0.8167], ["O", 0.7802, 0.5052, 0.6265], ["Hf", 0.3667, 0.8843, 0.7431], ["O", 0.1764, 0.2722, 0.2448], ["O", 0.7393, 0.0243, 0.2089], ["O", 0.6319, 0.3003, 0.6226], ["O", 0.0549, 0.7185, 0.7745], ["O", 0.8261, 0.8233, 0.3048], ["O", 0.4053, 0.0112, 0.8636], ["O", 0.3387, 0.2448, 0.8921], ["O", 0.4414, 0.2553, 0.1076], ["O", 0.179, 0.5632, 0.8869], ["O", 0.5526, 0.5417, 0.6439], ["O", 0.6363, 0.7678, 0.5256], ["Dy", 0.6681, 0.2595, 0.4465], ["Dy", 0.9216, 0.452, 0.4854], ["O", 0.6617, 0.5307, 0.8757], ["O", 0.2149, 0.072, 0.4712], ["O", 0.5392, 0.8174, 0.7774], ["O", 0.6267, 0.0452, 0.7657], ["Dy", 0.8701, 0.1864, 0.223], ["O", 0.4143, 0.1833, 0.6486], ["Dy", 0.5631, 0.1214, 0.1926], ["Dy", 0.9297, 0.0886, 0.5275], ["Hf", 0.7169, 0.4274, 0.2077], ["Dy", 0.9165, 0.3646, 0.9813], ["O", 0.904, 0.5582, 0.9257], ["O", 0.0264, 0.5207, 0.6259], ["O", 0.7177, 0.4467, 0.3923], ["O", 0.416, 0.4853, 0.9601], ["Dy", 0.1922, 0.6039, 0.6899], ["O", 0.3506, 0.7029, 0.187], ["O", 0.3354, 0.7173, 0.7729], ["Hf", 0.9051, 0.8074, 0.4687], ["Dy", 0.4986, 0.6288, 0.8272], ["O", 0.8655, 0.7821, 0.639]]}, "structure_after_r2scan": {"lattice_angstrom": [[11.31, -0.054, 0.181], [-0.054, 11.631, -0.057], [0.181, -0.057, 11.269]], "sites_fractional": [["O", 0.8699, 0.2401, 0.4485], ["O", 0.7113, 0.5894, 0.1554], ["O", 0.4897, 0.987, 0.0711], ["O", 0.0635, 0.4886, 0.3555], ["Dy", 0.8923, 0.6328, 0.2329], ["Hf", 0.7483, 0.6626, 0.9783], ["O", 0.5307, 0.8958, 0.2997], ["Dy", 0.1889, 0.6394, 0.3327], ["Dy", 0.8903, 0.6025, 0.7359], ["O", 0.7985, 0.949, 0.5106], ["O", 0.2626, 0.6972, 0.5072], ["Dy", 0.3639, 0.8981, 0.1942], ["O", 0.5253, 0.4076, 0.8086], ["O", 0.6974, 0.3874, 0.0173], ["O", 0.4625, 0.3082, 0.4451], ["Dy", 0.7032, 0.8527, 0.6716], ["Hf", 0.5179, 0.3513, 0.9906], ["O", 0.2413, 0.014, 0.1154], ["Dy", 0.4082, 0.082, 0.4758], ["Hf", 0.2617, 0.4397, 0.9124], ["O", 0.2882, 0.9314, 0.3667], ["O", 0.5707, 0.714, 0.0041], ["Dy", 0.8038, 0.1322, 0.8817], ["O", 0.035, 0.8838, 0.9782], ["Hf", 0.6622, 0.5901, 0.4846], ["Dy", 0.0499, 0.6937, 0.9798], ["Hf", 0.1178, 0.4242, 0.1955], ["O", 0.9947, 0.8898, 0.5866], ["Dy", 0.1709, 0.0851, 0.2877], ["O", 0.5981, 0.0817, 0.4284], ["O", 0.5992, 0.2075, 0.8987], ["O", 0.1131, 0.3903, 0.0143], ["O", 0.0573, 0.7669, 0.3881], ["Dy", 0.4879, 0.608, 0.1614], ["Dy", 0.3796, 0.3192, 0.2711], ["Dy", 0.8955, 0.9306, 0.1167], ["Hf", 0.6994, 0.3984, 0.7539], ["O", 0.992, 0.0468, 0.2436], ["Dy", 0.6046, 0.9023, 0.935], ["O", 0.8707, 0.7448, 0.0807], ["O", 0.4146, 0.9102, 0.5689], ["Hf", 0.691, 0.9247, 0.3713], ["Dy", 0.4421, 0.7643, 0.4289], ["Dy", 0.176, 0.8824, 0.5178], ["Dy", 0.3552, 0.1083, 0.9987], ["O", 0.758, 0.9897, 0.9992], ["O", 0.893, 0.4087, 0.1884], ["O", 0.5228, 0.425, 0.1736], ["O", 0.9319, 0.0695, 0.7461], ["O", 0.2838, 0.4478, 0.733], ["O", 0.3838, 0.1278, 0.2941], ["O", 0.8468, 0.6154, 0.4219], ["O", 0.8928, 0.1984, 0.0411], ["O", 0.5399, 0.6123, 0.3596], ["O", 0.6849, 0.2503, 0.2512], ["Dy", 0.0272, 0.9083, 0.7892], ["Dy", 0.433, 0.3693, 0.6325], ["O", 0.0757, 0.6111, 0.1593], ["O", 0.279, 0.483, 0.2254], ["Hf", 0.5412, 0.1363, 0.7542], ["O", 0.2067, 0.913, 0.7158], ["O", 0.7692, 0.7879, 0.8566], ["O", 0.8372, 0.3204, 0.8165], ["O", 0.7739, 0.4737, 0.6125], ["Hf", 0.3767, 0.8729, 0.7342], ["O", 0.1752, 0.2715, 0.2497], ["O", 0.7522, 0.0295, 0.2427], ["O", 0.6281, 0.2666, 0.6501], ["O", 0.0373, 0.7186, 0.7763], ["O", 0.8255, 0.818, 0.308], ["O", 0.433, 0.0095, 0.8398], ["O", 0.3501, 0.2854, 0.9257], ["O", 0.466, 0.2257, 0.1072], ["O", 0.1872, 0.5898, 0.8947], ["O", 0.5417, 0.5445, 0.6144], ["O", 0.6327, 0.7776, 0.4926], ["Dy", 0.6665, 0.2636, 0.4539], ["Dy", 0.924, 0.4407, 0.4812], ["O", 0.6988, 0.5629, 0.8297], ["O", 0.1279, 0.0703, 0.4841], ["O", 0.5442, 0.8052, 0.7702], ["O", 0.6692, 0.0233, 0.7583], ["Dy", 0.8755, 0.1893, 0.2358], ["O", 0.4076, 0.1765, 0.6493], ["Dy", 0.5699, 0.0982, 0.2088], ["Dy", 0.9467, 0.0793, 0.5534], ["Hf", 0.7015, 0.4184, 0.1994], ["Dy", 0.9127, 0.3779, 0.9855], ["O", 0.9033, 0.5667, 0.9368], ["O", 0.0242, 0.5173, 0.6241], ["O", 0.7057, 0.4416, 0.3849], ["O", 0.4144, 0.5104, 0.9817], ["Dy", 0.1863, 0.613, 0.6939], ["O", 0.3518, 0.7185, 0.245], ["O", 0.3446, 0.708, 0.7565], ["Hf", 0.9007, 0.7888, 0.4698], ["Dy", 0.5015, 0.6133, 0.8128], ["O", 0.8192, 0.7189, 0.6151]]}, "run_times": ["r²SCAN and HSE06 on the channel in our DFT code, 2 runs (3 to 12 atoms): 8 to 30 s each on 16 vCPUs (AMD EPYC, Intel Xeon).", "melt, quench and vibrations of the glass with PET-MAD, 6 runs (98 atoms): 1,525 to 2,389 s each on 4 vCPUs (AMD EPYC).", "r²SCAN relaxation of the glass in our DFT code, 6 runs (98 atoms): 122 to 829 s each on 16 vCPUs (AMD EPYC).", "levels of the glass in our DFT code, once with HSE06 and twice with dielectric-dependent PBE0, 6 runs (98 atoms): 315 to 816 s each on 16 vCPUs (AMD EPYC, Intel Xeon).", "melt and quench of the film with PET-MAD, 16 runs (118 atoms): 1,806 to 2,232 s each on 4 vCPUs (AMD EPYC).", "relaxation of the sheet on the film with PET-MAD and D3, 16 runs (154 atoms): 450 to 944 s each on 4 vCPUs (AMD EPYC).", "r²SCAN+rVV10 relaxation of the stack in our DFT code, 16 runs (154 atoms): 80 to 267 s each on 16 vCPUs (AMD EPYC, Intel Xeon)."]}